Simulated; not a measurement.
{"formula": "K3Na8Fe(NO3)2(SO4)6·6H2O", "space_group": "R-3", "property": "magnetocrystalline anisotropy and orbital moments", "method": {"name": "r²SCAN with spin–orbit coupling, in the projected form, by second variation", "program": "dft", "known_error": "On insulators with first-row d³ or high-spin d⁵ ions in our tests, it missed the measured anisotropy by up to 0.35 meV per magnetic atom. On eight of those in the DFT code, second variation missed by up to 0.13 meV, which was half of that crystal's measured value, and gave the wrong sign for one with a tiny anisotropy. r²SCAN has no unique form for spins that can tilt. On 60 random magnets with small cells, in the DFT code but with older PAW data and coarser k-meshes, the spin–orbit part in its multicollinear form, which we trust less, differed from the projected form's by a median of 21%, and had the other sign for 6. In the projected form, second variation came within 10% of self-consistent runs for 56 of the 58 of those that had both."}, "notes": ["These values belong to the calculated collinear order, which may well not be the real one, and another order would have others.", "The anisotropy is for 0 K, and includes the dipolar energy. We haven't tested the orbital moments against measurements.", "An element's sites are numbered as they come in the structure.", "The remaining notes are on the crystal's structure and ground state.", "In our tests on oxides, the gap in r²SCAN with a U missed measured ones by 0.5 eV on average, and was about as often too wide as too narrow.", "r²SCAN+U+rVV10 can choose the wrong magnetic order, or give one to a crystal that really has none."], "caution": "Some of these results are doubtful; see the notes after them.", "structure": {"cell": {"a": 10.745, "c": 24.734}, "sites": [["K", "9d", 0.5, 0, 0.5], ["Na", "6c", 0, 0, 0.3728], ["Na", "18f", 0.0251, 0.5031, 0.7423], ["Fe", "3b", 0, 0, 0.5], ["N", "6c", 0, 0, 0.0723], ["H", "18f", 0.0293, 0.7938, 0.693], ["H", "18f", 0.0612, 0.229, 0.6939], ["S", "18f", 0.0104, 0.498, 0.1109], ["O", "18f", 0.0045, 0.3924, 0.9193], ["O", "18f", 0.0281, 0.7439, 0.2522], ["O", "18f", 0.0554, 0.5251, 0.8354], ["O", "18f", 0.0465, 0.1631, 0.4496], ["O", "18f", 0.0638, 0.1348, 0.9279], ["O", "18f", 0.093, 0.8728, 0.6691]], "relaxed_in": "r²SCAN+U+rVV10 (U = 2.5 eV on Fe)", "starting_structure": "a measured one from the Crystallography Open Database"}, "values": {"anisotropy_constant_MJ_per_m3": 0.0, "anisotropy_energy_meV_per_magnetic_atom": 0.0002, "easy_axis": "c", "direction_is_clear_of_the_known_error": false, "spin_magnetisation_T": 0.07, "orbital_moments_μB": {"spins along c": {"Fe": 0.016}, "spins along a": {"Fe": 0.015}}}, "ground_state": {"method": "r²SCAN+U+rVV10", "program": "dft", "energy_above_hull_meV_per_atom": 0, "magnetic_order": "ferromagnetic", "kind_of_order_is_decided_in_this_method": false}, "notes_on_the_results": {"notes": ["Spin–orbit coupling is added to the collinear state by second variation. In r²SCAN the spin moments within atomic spheres are Fe 3.97, O4 0.08 μB. This calculation leaves out the U, so its moments and gap differ from the ground state's. Without spin–orbit coupling, and on a rough k-mesh, the gap is about 2.1 eV.", "The easy axis comes out as c. Spins at right angles to it, along a, cost 0.0002 meV per magnetic atom more, so K = 0.0000 MJ/m³. K is less than semilocal functionals usually miss by in an insulator, so which direction is easier isn't settled.", "In meV per magnetic atom, the energy along a less that along c is made of −0.0059 from spin–orbit coupling in second variation and +0.0061 from the dipolar fields between the atoms (without a sample's shape). Half the change in each element's spin–orbit energy is K −0.0001, Na +0.0003, Fe +0.0087, N +0.0000, H +0.0000, S −0.0013, O −0.0146. That splits what two elements cause together equally between them, and would add up to the first part if second order were exact.", "Orbital moments are means over a site's atoms, projected on orthogonalised (Löwdin) atomic orbitals, in second variation, and positive where parallel to the atom's spin.", "The anisotropy field 2|K|/M would be 0.0017 T and the hardness 0.11, but no field, magnetic hardness or energy product is given as a value, since K's sign isn't settled.", "The dipolar part is summed over the spin density of the run without spin–orbit coupling. It leaves out each atom's field on itself, taking an atom to be all the points that lie nearest to it. With touching spheres as the atoms, it would be +0.0028 meV per magnetic atom, in place of +0.0061.", "In its projected form, r²SCAN sees the spin density only along the direction that is being tested, so a tilt of the spins away from that direction has no exchange field.", "The finest k-mesh has 128 points, with a smearing of 0.05 eV. The directions are compared by their free energies at that smearing. The PAW data and the cutoff, of 594 eV, are the defaults of the DFT code.", "The remaining notes are on the crystal's structure and ground state.", "The magnetic order is undecided, since the lowest states are too close to rank with confidence. The spins lie 10.3 Å or more apart and hardly couple, so they would be paramagnetic at all but the lowest temperatures."]}, "run_times": {"this_property": ["r²SCAN single point (68 atoms, 16 k-points, spin-polarised): 11 s on 16 vCPUs (Intel Xeon).", "NumPy and SciPy, dipolar sum over the spin density: 41 s on 16 vCPUs (Intel Xeon).", "r²SCAN single point with force-theorem magnetic anisotropy, continued from the converged state, 2 runs (68 atoms, 16 k-points, spin-polarised): 29 s and 84 s (128-point k-mesh for the non-self-consistent bands) on 16 vCPUs (Intel Xeon).", "Together these used 44 vCPU-minutes."]}}